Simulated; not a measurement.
{"formula": "SrLu2Se4", "space_group": "Pnma", "property": "spin–orbit splittings at the band edges", "method": {"name": "r²SCAN with spin–orbit coupling", "program": "dft", "known_error": "In our tests on 11 semiconductors with no atom heavier than tellurium, r²SCAN's split-off energies were typically 5% under the measured ones (in Carrier and Wei, arXiv:cond-mat/0403409), while its gaps are usually too narrow, and its spin splittings have had only one test against measurement (Sakano et al., arXiv:1205.3005)."}, "notes": ["The bands, and so the gap, were made self-consistent with spin–orbit coupling, with no atom moved.", "The crystal has an inversion, which with time reversal keeps every level twofold, so no band's spins are split.", "The remaining notes are on the crystal's structure and ground state.", "The gap in r²SCAN+rVV10 is typically 20 to 30% too narrow, by our tests."], "values": {"r²SCAN_gap_without_the_coupling_eV": 1.75, "r²SCAN_gap_with_the_coupling_eV": 1.67, "valence_top_at": "Γ", "conduction_bottom_at": "Γ", "valence_spin_splitting_meV": 0, "valence_spin_splitting_coefficient_α_eV_Å": 0, "conduction_spin_splitting_meV": 0, "conduction_spin_splitting_coefficient_α_eV_Å": 0}, "structure": {"cell": {"a": 12.409, "b": 4.047, "c": 14.651}, "sites": [["Sr", "4c", 0.2394, 0.25, 0.1667], ["Lu", "4c", 0.0601, 0.25, 0.3894], ["Lu", "4c", 0.0832, 0.25, 0.9027], ["Se", "4c", 0.0912, 0.25, 0.5762], ["Se", "4c", 0.2957, 0.25, 0.8331], ["Se", "4c", 0.3724, 0.25, 0.5302], ["Se", "4c", 0.4718, 0.25, 0.2844]], "relaxed_in": "r²SCAN+rVV10", "starting_structure": "a calculated one from the Materials Project"}, "ground_state": {"method": "r²SCAN+rVV10", "program": "dft", "energy_above_hull_meV_per_atom": 0, "magnetic_order": "none"}, "notes_on_the_results": {"notes": ["Without the coupling, neither edge is a threefold level that lies clear of the other bands, so no split-off energy is given."]}, "run_times": {"this_property": ["r²SCAN single point (28 atoms, 12 k-points): 32 s on 4 vCPUs (AMD EPYC).", "r²SCAN single point (28 atoms, 81 k-points): 19 s on 16 vCPUs (AMD EPYC).", "r²SCAN single point with band energies (28 atoms, 12 k-points, bands at 45 k-points): 33 s on 16 vCPUs (AMD EPYC).", "r²SCAN single point with band energies (28 atoms, 12 k-points, bands at 4 k-points): 41 s on 4 vCPUs (AMD EPYC).", "r²SCAN+SOC single point with band energies (28 atoms, 12 k-points, with a search for the band edges over many further k-points): 89 s on 16 vCPUs (AMD EPYC).", "Together these used 42 vCPU-minutes."]}}